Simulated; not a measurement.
{"formula": "Ag2CdGeS4", "space_group": "Pmn2_1", "property": "surface energy and band edges", "of": {"face": "(1 2 0)", "termination": "AgS, with Cd (out of CdS) at 0.39 Å, S (out of CdS) at 0.54 Å and S at 1.53 Å beneath it as cut"}, "method": {"name": "r²SCAN on a slab", "program": "dft"}, "notes": ["The cut isn't flat, but goes round some atoms.", "The cut breaks 7.0 Ag–S (2.56 Å) and 1.8 Cd–S (2.58 Å) bonds per nm², for the two new faces together.", "The slab is bare and stoichiometric. A learned potential (PET-OMat) chose its cut and starting positions, from which r²SCAN relaxed it.", "The remaining notes are on the crystal's structure and ground state.", "r²SCAN puts Cu's and Ag's filled d levels too high, so such a compound's gap is typically 0.6 to 1.1 eV too narrow, and can close."], "caution": "Some of these results are doubtful; see the notes after them.", "values": {"surface_energy_J_per_m2": null, "ionisation_energy_eV": null, "electron_affinity_eV": null}, "structure": {"cell": {"a": 7.785, "b": 7.102, "c": 6.654}, "sites": [["Ag", "4b", 0.2411, 0.1729, 0], ["Cd", "2a", 0, 0.3583, 0.4805], ["Ge", "2a", 0, 0.6739, 0.9847], ["S", "2a", 0, 0.3818, 0.8652], ["S", "2a", 0, 0.6802, 0.3191], ["S", "4b", 0.2318, 0.8313, 0.8779]], "relaxed_in": "r²SCAN", "starting_structure": "a calculated one from the Materials Project", "slab": {"atoms": 64, "thickness_A": 12.9, "surface_cell": {"a": 6.65, "b": 17.11, "gamma": 90.0}}}, "ground_state": {"method": "r²SCAN", "program": "dft", "energy_above_hull_meV_per_atom": 0, "magnetic_order": "none"}, "notes_on_the_results": {"notes": ["More than 3.5 Å below the face, neighbouring atoms move 0.5 Å against each other as the slab relaxes, so it may no longer be a piece of this crystal. So its figures are unreliable, and none is given as a value."], "on_the_method": {"known_error": "None applies, since it gives no value."}}, "run_times": {"this_property": ["The learned potential PET-OMat, first guess at the structure, which DFT may not use (16 atoms): 12 s on 4 vCPUs (AMD EPYC).", "The learned potential PET-OMat, screening and relaxations of candidate slabs, 3 runs (at most 128 atoms): from 53 s (1 face) to 4.6 min (14 faces) on 16 vCPUs, summing to 7.0 min.", "r²SCAN relaxation in a fixed cell, 5 runs (cell with vacuum): from 35 s (32 atoms, 9 k-points, 3 steps) to 3.2 min (64 atoms, 3 k-points, 6 steps) on 16 vCPUs (AMD EPYC), summing to 9.4 min.", "r²SCAN single point, 7 runs: from 11 s (16 atoms, 48 k-points) to 66 s (32 atoms, 8 k-points, cell with vacuum) on 4 vCPUs, summing to 4.2 min.", "r²SCAN single point, 3 runs (cell with vacuum): from 36 s (48 atoms, 8 k-points) to 99 s (64 atoms, 8 k-points) on 16 vCPUs (AMD EPYC), summing to 3.8 min.", "r²SCAN single point with band energies, 2 runs (48 atoms, cell with vacuum): 1.8 min (8 k-points, bands at 14 k-points) and 3.9 min (12 k-points, bands at 16 k-points) on 16 vCPUs.", "r²SCAN single point with band energies, 2 runs (16 atoms, bands at 1 k-point): 9 s (24 k-points) and 15 s (54 k-points) on 4 vCPUs (AMD EPYC).", "HSE06 single point, 3 runs: from 2.4 min (16 atoms, 54 k-points) to 8.4 min (32 atoms, 4 k-points, cell with vacuum) on 16 vCPUs (AMD EPYC), summing to 15 min.", "Together these used 11 vCPU-hours.", "These runs were for 3 cuts of its faces together."]}}